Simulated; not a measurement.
{"formula": "MoO2(TeO3)", "space_group": "P2_1/c", "property": "electric field gradients and quadrupole couplings", "method": {"name": "r²SCAN+rVV10", "program": "dft", "known_error": "In our tests on 74 crystals, 83 quadrupole couplings of various elements lay typically 10% from the measured ones, and within 25% four times in five, though small ones can be far off."}, "notes": ["The gradients are for atoms at rest. Vzz is the tensor's principal value of largest size. A coupling is the size of eQVzz/h, for the isotope's tabulated quadrupole moment Q (Stone, IAEA, INDC(NDS)-0833, 2021). A site's number counts its element's sites in the structure's order.", "Spin–orbit coupling is left out, which can move the gradients at and beside Te. In our tests it moved some heavy elements' by next to nothing, and Bi's in Bi₂Se₃ by over half.", "The remaining notes are on the crystal's structure and ground state.", "In a wide-gap oxide of Ti, V, Nb, Ta, Mo or W, the gap in r²SCAN+rVV10 is typically 0 to 15% below the measured edge of absorption, by our tests."], "caution": "Some of these results are doubtful; see the notes after them.", "values": {"sites": {"Mo": {"Vzz_1e21_V_per_m2": -6.95, "asymmetry": 0.9, "isotope": "95Mo", "quadrupole_coupling_size_MHz": 3.7, "highest_NQR_line_MHz": 0.994}, "Te": {"Vzz_1e21_V_per_m2": -45.5, "asymmetry": 0.28}, "O1": {"Vzz_1e21_V_per_m2": 3.58, "asymmetry": 0.62, "Vzz_axis": "at 67° to its shortest bond (to Mo)", "isotope": "17O", "quadrupole_coupling_size_MHz": 2.21, "highest_NQR_line_MHz": 0.624}, "O2": {"Vzz_1e21_V_per_m2": 10.4, "asymmetry": 0.7, "Vzz_axis": "towards a neighbouring Te", "isotope": "17O", "quadrupole_coupling_size_MHz": 6.43, "highest_NQR_line_MHz": 1.79}, "O3": {"Vzz_1e21_V_per_m2": 3.66, "asymmetry": 0.45, "Vzz_axis": "at 82° to its shortest bond (to Mo)", "isotope": "17O", "quadrupole_coupling_size_MHz": 2.26, "highest_NQR_line_MHz": 0.655}, "O4": {"Vzz_1e21_V_per_m2": 10.2, "asymmetry": 0.25, "Vzz_axis": "towards a neighbouring Te", "isotope": "17O", "quadrupole_coupling_size_MHz": 6.29, "highest_NQR_line_MHz": 1.86}, "O5": {"Vzz_1e21_V_per_m2": 11.1, "asymmetry": 0.77, "Vzz_axis": "towards a neighbouring Te", "isotope": "17O", "quadrupole_coupling_size_MHz": 6.88, "highest_NQR_line_MHz": 1.89}}}, "structure": {"cell": {"a": 4.706, "b": 13.691, "c": 5.848, "beta": 92.78}, "sites": [["Mo", "4e", 0.0199, 0.1091, 0.1648], ["Te", "4e", 0.4867, 0.0978, 0.6967], ["O", "4e", 0.1421, 0.6327, 0.0816], ["O", "4e", 0.2062, 0.0362, 0.8786], ["O", "4e", 0.2406, 0.2062, 0.1406], ["O", "4e", 0.2683, 0.645, 0.5559], ["O", "4e", 0.3115, 0.0225, 0.3343]], "relaxed_in": "r²SCAN+rVV10", "starting_structure": "a calculated one from the Open Quantum Materials Database"}, "ground_state": {"method": "r²SCAN+rVV10", "program": "dft", "energy_above_hull_meV_per_atom": 16, "magnetic_order": "none"}, "notes_on_the_results": {"notes": ["By Löwdin's projections, O2's p orbital along the axis of Vzz holds 1.50 electrons, and the two across it 1.79 each on average; O4's p orbital along the axis of Vzz holds 1.47 electrons, and the two across it 1.74 each on average; O5's p orbital along the axis of Vzz holds 1.49 electrons, and the two across it 1.77 each on average. These counts move charge from anions to cations, so they compare only between sites with like neighbours, and to about 0.03 electron. In our tests such counts followed large changes of a gradient, but not always those of about 10%.", "Where the asymmetry is near 1, Vzz's sign and axis say little."]}, "run_times": {"this_property": ["r²SCAN+rVV10 single point with electric field gradients (28 atoms, 100 k-points): 16 s on 16 vCPUs (AMD EPYC).", "r²SCAN+rVV10 single point (28 atoms, 100 k-points): 25 s on 16 vCPUs (AMD EPYC).", "Together these used 11 vCPU-minutes."]}}